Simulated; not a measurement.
{"formula": "C23H45N3O3", "space_group": "P1", "property": "Bader charges", "method": {"name": "r²SCAN+rVV10, with Bader's analysis of the density", "program": "our DFT code", "known_error": "In our tests on over 100 crystals, our DFT code's and VASP's mean charges of an element differed by 0.01 e in the median, and by about 0.3 e at most, in perchlorates, where our DFT code's match a calculation with all the electrons."}, "notes": ["Sites are numbered by element in the order of the structure's list, and are given only where an element's atoms differ by 0.05 e or more.", "A Bader charge is not an oxidation state: in a salt it's usually smaller, and in an alloy it also counts how the atoms share the space.", "Our own script averages the atoms' charges, and gives any maximum of the density on a bond between two like atoms of a non-metal or metalloid to those atoms.", "The remaining notes are on the crystal's structure and ground state.", "In a crystal of molecules, the gap in r²SCAN+rVV10 was typically 35 to 45% narrower than by G₀W₀ in our tests."], "caution": "The crystal's structure or ground state is in some doubt; see the notes after the results.", "structure": {"cell": {"a": 4.975, "b": 5.004, "c": 25.512, "alpha": 83.82, "beta": 87.49, "gamma": 63.48}, "sites": [["C", "1a", 0, 0, 0], ["C", "1a", 0.0263, -0.0543, 0.2653], ["C", "1a", 0.0736, -0.1006, 0.6262], ["C", "1a", 0.0999, 0.5202, 0.4989], ["C", "1a", 0.094, 0.0332, 0.0542], ["C", "1a", 0.1328, 0.6828, 0.9229], ["C", "1a", 0.107, 0.7803, 0.0939], ["C", "1a", 0.2044, 0.5796, 0.5497], ["C", "1a", 0.2267, 0.7171, 0.9768], ["C", "1a", 0.2607, 0.3679, 0.8454], ["C", "1a", 0.3582, 0.4026, 0.899], ["C", "1a", 0.4102, 0.5858, 0.3275], ["C", "1a", 0.4613, 0.298, 0.361], ["C", "1a", 0.4211, 0.3601, 0.1572], ["C", "1a", 0.485, 0.0851, 0.822], ["C", "1a", 0.724, 0.197, 0.3987], ["C", "1a", 0.6968, 0.2833, 0.1902], ["C", "1a", 0.7271, 0.5018, 0.7263], ["C", "1a", 0.7622, -0.0747, 0.4357], ["C", "1a", 0.7774, 0.0007, 0.2275], ["C", "1a", 0.8478, 0.1786, 0.6503], ["C", "1a", 0.9502, 0.218, 0.7031], ["C", "1a", 0.9701, 0.8542, 0.574], ["H", "1a", 0.0407, 0.3665, 0.8494], ["H", "1a", 0.1224, 0.7009, 0.6542], ["H", "1a", 0.0969, 0.882, 0.8959], ["H", "1a", 0.1169, 0.5036, 0.2803], ["H", "1a", 0.1691, 0.2211, 0.698], ["H", "1a", 0.198, 0.8324, 0.4488], ["H", "1a", 0.2693, 0.3114, 0.4849], ["H", "1a", 0.2655, 0.3797, 0.5779], ["H", "1a", 0.2879, -0.088, 0.6203], ["H", "1a", 0.2262, 0.5663, 0.8182], ["H", "1a", 0.2578, 0.3331, 0.3834], ["H", "1a", 0.2244, 0.4091, 0.1823], ["H", "1a", 0.2581, 0.5196, 1.004], ["H", "1a", 0.3122, 0.0379, 0.0521], ["H", "1a", 0.4102, 0.6062, 0.542], ["H", "1a", 0.3513, 0.7685, 0.3523], ["H", "1a", 0.3955, 0.2032, 0.9261], ["H", "1a", 0.4114, 0.0644, 0.7836], ["H", "1a", 0.4471, 0.7189, 0.974], ["H", "1a", 0.5006, 0.1215, 0.3357], ["H", "1a", 0.4527, 0.1693, 0.1359], ["H", "1a", 0.5172, 0.8841, 0.848], ["H", "1a", 0.5088, 0.5006, 0.7327], ["H", "1a", 0.5418, 0.6705, 0.1112], ["H", "1a", 0.5772, 0.4066, 0.8953], ["H", "1a", 0.6174, 0.5581, 0.3067], ["H", "1a", 0.5802, 0.019, 0.2508], ["H", "1a", 0.6314, 0.1697, 0.6554], ["H", "1a", 0.7047, 0.0845, 0.8169], ["H", "1a", 0.6896, 0.3778, 0.4231], ["H", "1a", 0.6553, 0.4711, 0.2128], ["H", "1a", 0.6907, 0.7016, 0.6997], ["H", "1a", 0.7602, 0.8329, 0.5799], ["H", "1a", 0.8036, 0.3777, 0.6227], ["H", "1a", 0.8043, 0.5263, 0.7641], ["H", "1a", 0.7812, 0.9968, 0.0035], ["H", "1a", 0.8416, 0.8058, 0.2053], ["H", "1a", 0.8932, 0.4963, 0.5055], ["H", "1a", 0.9321, 0.1503, 0.377], ["H", "1a", 0.8864, 0.2566, 0.1643], ["H", "1a", 0.9155, 0.0544, 0.5462], ["H", "1a", 0.9137, 0.6789, 0.9263], ["H", "1a", 0.9886, 0.0208, 0.7309], ["H", "1a", 0.9312, 0.2452, 0.0682], ["H", "1a", 0.9683, 0.1981, 0.9732], ["O", "1a", 0.0921, 0.1482, 0.2744], ["O", "1a", 0.5516, 0.8591, 0.4457], ["O", "1a", 0.8883, 0.7244, 0.1011], ["N", "1a", 0.1684, 0.668, 0.2897], ["N", "1a", 0.3668, 0.6205, 0.1199], ["N", "1a", 1.034, 0.7664, 0.4579]], "relaxed_in": "r²SCAN+rVV10", "starting_structure": "a measured one from the Crystallography Open Database"}, "values": {"mean_charges_e": {"C": 0.26, "H": 0.04, "O": -1.28, "N": -1.33}, "charges_of_unlike_sites_e": {"C1": 0.04, "C2": 1.51, "C3": 0.03, "C4": 0.36, "C5": -0.01, "C6": 0.03, "C7": 1.51, "C8": 0.03, "C9": 0.03, "C10": 0.04, "C11": 0.03, "C12": 0.37, "C13": 0.04, "C14": 0.37, "C15": -0.01, "C16": -0.02, "C17": 0.04, "C18": -0.01, "C19": 1.51, "C20": -0.03, "C21": 0.03, "C22": 0.04, "C23": 0.03, "H1": -0.02, "H2": -0.01, "H3": -0.01, "H4": 0.5, "H5": -0.02, "H6": 0.5, "H7": 0.05, "H8": 0.0, "H9": -0.02, "H10": -0.01, "H11": 0.02, "H12": 0.04, "H13": 0.0, "H14": 0.01, "H15": 0.0, "H16": 0.04, "H17": -0.01, "H18": 0.01, "H19": -0.02, "H20": 0.02, "H21": 0.04, "H22": 0.0, "H23": 0.0, "H24": 0.5, "H25": -0.02, "H26": 0.03, "H27": 0.07, "H28": -0.02, "H29": 0.0, "H30": 0.07, "H31": 0.02, "H32": 0.0, "H33": -0.02, "H34": -0.01, "H35": 0.01, "H36": 0.01, "H37": 0.04, "H38": 0.04, "H39": 0.04, "H40": 0.02, "H41": 0.0, "H42": -0.02, "H43": -0.01, "H44": 0.05, "H45": 0.0}, "mean_basin_volumes_Å3": {"C": 8.0, "H": 6.4, "O": 16.4, "N": 13.9}}, "ground_state": {"method": "r²SCAN+rVV10", "program": "our DFT code", "energy_above_hull_meV_per_atom": 63, "magnetic_order": "none"}, "notes_on_the_results": {"notes": ["The remaining notes are on the crystal's structure and ground state.", "The crystal's relaxation moved far from the starting structure.", "Its volume ends 6% smaller than in the measured structure from which it began. The calculation leaves out thermal and zero-point expansion."]}, "run_times": {"this_property": ["Our DFT code, r²SCAN+rVV10 single point with Bader charges (74 atoms, 96 k-points): 59 s on 16 vCPUs (AMD EPYC)."]}}